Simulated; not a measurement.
{"formula": "Ir2CrGe", "space_group": "I4/mmm", "property": "Mössbauer parameters", "of": {"nucleus": "193Ir"}, "method": {"name": "r²SCAN", "program": "dft", "known_error": "These runs use the DFT code's usual PAW data, as the ground state did."}, "notes": ["The hyperfine field rests on the calculated magnetic order, leaves out its orbital and dipolar parts, which can be as large, and isn't given as a value. It has hardly been tested at this nucleus, and may be several times off.", "Spin–orbit coupling is left out, which can move the gradients at and beside Ir. In our tests it moved some heavy elements' by next to nothing, and Bi's in Bi₂Se₃ by over half.", "The gradients are those of the magnetic state, whose order, uneven filling of the orbitals or slight distortion can give a site a gradient or an asymmetry that the structure's symmetry forbids.", "The remaining notes are on the crystal's structure and ground state.", "r²SCAN puts the magnetic metals Cr, Fe and Co too low in energy beside many of their compounds, so one that has been made can seem unstable, most of all where that element is among its competing phases.", "r²SCAN can give a metal moments that are too large, or that the real one lacks, and can choose the wrong order."], "values": {"sites": {"Ir": {"isomer_shift_mm_per_s": -0.32, "quadrupole_splitting_mm_per_s": 1.74, "Vzz_1e21_V_per_m2": 11.3, "asymmetry": 0, "Vzz_axis": "along c", "contact_hyperfine_field_T": null}}}, "structure": {"cell": {"a": 3.943, "c": 7.12}, "sites": [["Ir", "4d", 0, 0.5, 0.25], ["Cr", "2a", 0, 0, 0], ["Ge", "2b", 0, 0, 0.5]], "relaxed_in": "r²SCAN", "starting_structure": "a calculated one from the Alexandria database"}, "ground_state": {"method": "r²SCAN", "program": "dft", "energy_above_hull_meV_per_atom": 12, "magnetic_order": "antiferromagnetic"}, "notes_on_the_results": {"notes": ["The parameters are for atoms at rest. Velocities are for the γ ray of 73 keV. The splitting has the sign of eQVzz, for the ground level's tabulated quadrupole moment Q of +751 mb (Stone, IAEA, INDC(NDS)-0833, 2021).", "At Ir the calculation gives a contact hyperfine field of zero.", "By Löwdin's projections in the DFT code, Ir's d orbitals hold 8.08 electrons, and dxy + dx²−y² − (dxz + dyz)/2 − dz² is −0.11, with z along the axis of Vzz. These counts move charge from anions to cations, so they compare only between sites with like neighbours, and to about 0.03 electron. A positive imbalance makes Vzz more positive, but uneven p orbitals, which aren't counted, often outweigh it.", "The isomer shift is against Ir metal, from the density at the nucleus by a straight line that is fitted to the measured shifts of 7 sites. So few sites make the known error itself unsure, and five of them are complex ions, which we calculated in salts of our own choice."]}, "run_times": {"this_property": ["r²SCAN single point with electric field gradients (8 atoms, 3,584 k-points, spin-polarised): 29 s on 16 vCPUs (AMD EPYC).", "r²SCAN single point with electric field gradients on a coarser k-mesh as a check (8 atoms, 1,690 k-points, spin-polarised): 96 s on 4 vCPUs (Intel Xeon).", "r²SCAN single point (8 atoms, 810 k-points, spin-polarised): 36 s on 4 vCPUs (AMD EPYC).", "Together these used 17 vCPU-minutes."]}}